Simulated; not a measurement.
{"formula": "Ni", "space_group": "P6_3/mmc", "property": "surface energy and work function", "of": {"face": "(1 0 -1 0)", "termination": "Ni, with Ni at 0.71 Å beneath it as cut"}, "method": {"name": "r²SCAN on a slab", "program": "dft", "known_error": "In our r²SCAN tests on four faces of Fe and Ni, work functions were 0.25 to 1.0 eV too low, and Fe's mean surface energy matched measurement; other magnets' are untested."}, "notes": ["The slab was started in the crystal's magnetic order, and no other was tried at the face.", "The surface stress is rough: in our test on one face of a metal, it went from 0.8 to 1.9 N/m with the mesh and the thickness.", "The moments are sizes, for each element's outermost atoms, however deep those lie. Each is within a sphere whose radius is about 0.4 of its atom's shortest bond, so a change in that bond at the face changes the value by that alone.", "The cut breaks 60.2 Ni–Ni (2.45 to 2.48 Å) bonds per nm², for the two new faces together.", "The slab is bare and stoichiometric. A learned potential (PET-OMat) chose its cut and starting positions, from which r²SCAN relaxed it. A reconstruction may have been missed, and no other thickness was tried.", "The remaining notes are on the crystal's structure and ground state.", "A real form can lie above another if it is made at high pressure or temperature. DFT can also misrank two forms, as r²SCAN puts rutile above anatase, and hcp Co above bcc.", "r²SCAN can give a metal moments that are too large, or that the real one lacks, and can choose the wrong order."], "values": {"surface_energy_J_per_m2": 2.16, "work_function_eV": 4.73, "tensile_surface_stress_averaged_over_directions_N_per_m": 1.9, "outer_atoms_move_out_from_slab_middle_A": {"Ni": -0.09}, "moment_within_spheres_of_topmost_atoms_μB": {"Ni": 0.93}, "their_moment_within_spheres_in_the_crystal_μB": {"Ni": 0.79}}, "measured": ["Measured on Ni (Fm-3m): mean surface energy 1.82 J/m².", "Measured on Ni (Fm-3m): mean surface energy 2.28 J/m² (solid-vapor surface).", "Measured on Ni (Fm-3m): mean surface energy 2.28 J/m² (crystal-vapor).", "Measured on Ni (fcc, Fm-3m): work function 5.21 eV (He I UPS).", "Measured on Ni (phase not stated): work function 5.15 eV (clean surface in vacuum).", "Measured on Ni (Fm-3m): work function 5.35 eV."], "structure": {"cell": {"a": 2.446, "c": 4.071}, "sites": [["Ni", "2c", "1/3", "2/3", 0.25]], "relaxed_in": "r²SCAN", "starting_structure": "a calculated one from the Materials Project", "slab": {"atoms": 14, "thickness_A": 14.8, "surface_cell": {"a": 2.45, "b": 4.07, "gamma": 90.0}}}, "ground_state": {"method": "r²SCAN", "program": "dft", "energy_above_hull_meV_per_atom": 47, "magnetic_order": "ferromagnetic"}, "notes_on_the_results": {"notes": ["The remaining notes are on the crystal's structure and ground state.", "The crystal lies 47 meV per atom above another structure of this formula, a measured one (COD 9013024) in space group Fm-3m."]}, "run_times": {"this_property": ["The learned potential PET-OMat, screening and relaxations of candidate slabs, 3 runs (at most 96 atoms): from 16 s (1 face) to 34 s (12 faces) on 16 vCPUs, summing to 67 s.", "r²SCAN relaxation in a fixed cell, 3 runs (spin-polarised, cell with vacuum): from 18 s (8 atoms, 225 k-points, 3 steps) to 6.7 min (14 atoms, 120 k-points, 4 steps) on 16 vCPUs (AMD EPYC), summing to 8.3 min.", "r²SCAN single point, 4 runs (spin-polarised): from 29 s (2 atoms, 8,464 k-points) to 4.2 min (2 atoms, 9,660 k-points) on 4 vCPUs (AMD EPYC), summing to 9.2 min.", "r²SCAN single point, 2 runs (14 atoms, spin-polarised, cell with vacuum): 3.2 min (276 k-points) and 3.9 min (322 k-points) on 16 vCPUs.", "Together these used 5.0 vCPU-hours.", "These runs were for 3 cuts of its faces together."]}}